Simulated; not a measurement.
{"molecule": "BMe2(NiPr2)", "what": "How (diisopropylamino)dimethylborane ionises, takes up an electron and breaks into ions, in the gas", "formula": "C8H20BN", "ligands": {"Me": "methyl", "NiPr2": "diisopropylamido"}, "about": "Each species is calculated as one molecule in vacuum, in its lowest form found. Molecules are chosen to fill series, and some have never been made.", "series": ["The ions of MMe2(NiPr2), in the gas", "The ions of B(NiPr2)X2, in the gas", "The ions of BMe2X, in the gas", "Ions by the loss of Me from MMe2(NiPr2), in the gas", "Ions by the loss of X from B(NiPr2)X2, in the gas", "Ions by the loss of Me from BMe2X, in the gas", "Ions by the loss of NiPr2 from MMe2(NiPr2), in the gas", "Ions by the loss of NiPr2 from B(NiPr2)X2, in the gas", "Ions by the loss of X from BMe2X, in the gas"], "method": {"program": "PySCF 2.15.1, with density fitting. Our own code converges most of its orbitals, by direct minimisation, moves the atoms, and does some of its sums in a faster order.", "structures": "Relaxed in ωB97X-D3(BJ) and def2-TZVP (def2-SVP on C and H past 12 atoms), with core potentials beyond Kr, and with diffuse s and p functions for an anion. Differences of its forces gave the harmonic vibrations. Hirshfeld's charges and spins rest on spherical, spin-restricted Hartree–Fock atoms in their ground configurations, with fractional fillings.", "search": "A neutral's shapes, conformers and spins were searched with the learned potential OrbMol-v2, and then with DFT. Each ion was relaxed in its likely spins, first in def2-SVP, from the neutral's structure, from forms that the potential proposed and, with up to 8 atoms, from stretched and bent ones. NiPr2⁺ also started with a hydrogen moved on to the radical's N, O or S. An ion is given in the lowest form that any start reached, even if its bonds changed. Other isomers weren't searched for, and may lie lower.", "energies": "Differences of single points on those structures, with all electrons and scalar relativity (X2C), in x2c-TZVPPall with diffuse s, p and d functions (on H, x2c-TZVPall with a diffuse s). Each electronic state is the lowest found in ωB97X-D3(BJ), and the other methods start from it. Open shells are unrestricted, and so is a singlet where that was found to lower it. The main method is ωB97M-V, whose VV10 term is added after convergence, and B2GP-PLYP is a double hybrid. Each species has the spin that is lowest in ωB97M-V, unless all three other functionals put another lower. PBE0, and r²SCAN more so, tend to spread a hole or an extra electron too widely, which makes such ions too stable. An anion counts only if it holds its electron, in ωB97M-V and at its own structure, since the energy of one that doesn't depends on the basis.", "shared_terms": "Every method's value includes the same spin–orbit shift, from two-component X2C with Boettger's screening, in a split-valence basis, with 30% exact and 70% non-collinear Slater exchange, whose spin part is scaled where a transition metal's spin would otherwise change. In tests that scaling itself lowered a state by up to 0.14 eV (2% of an ionisation energy), and which states had it isn't recorded. The shift can also miss much of a degenerate level's lowering, which matters most in small radicals of heavy metals. Adiabatic values and thresholds are for 0 K, with the same unscaled zero-point energies. Vertical ones have none. An affinity is positive where the anion lies below the neutral.", "neutrals_whose_search_was_refined_in_PBE0-D3(BJ)_in_dft": ["BMe2(NiPr2)", "CH3", "BMe2", "NiPr2"]}, "checks_against_measurements": ["On 58 measured vertical ionisation energies of main-group molecules (all closed-shell, and mostly halides, hydrides and organics), ωB97M-V is off by a mean of 0.14 eV (1.3%), which passes the limit of 3% that was set beforehand, as do its trends. Its mean signed error is -0.7%, and its largest is 0.64 eV. Its differences between related molecules are 8% off, and 123 of the 123 that are clearly not zero have the right sign. The other methods' mean errors are PBE0-D3(BJ) 2.6% on 58, r²SCAN-D4 3.9% on 58, B2GP-PLYP-D3(BJ) 1.5% on 58, CCSD(T) 0.8% on 57.", "On 34 measured adiabatic ionisation energies of main-group molecules (mostly small hydrides, halides and alkyls, and none of Ga, In, Sn or Zn), ωB97M-V is off by a mean of 0.16 eV (1.6%), which passes the limit of 3% that was set beforehand, as do its trends. It had no case like this one, so this counts as unchecked.", "On 16 measured thresholds of dissociative ionisation (of halomethanes, three hydrides and three carbonyls), ωB97M-V is off by a mean of 0.25 eV (2.1%), which passes the limit of 3% that was set beforehand, as do its trends. It had no case like this one, so this counts as unchecked.", "Vertical affinities and the other thresholds have no check of their own."], "check_of_the_search": "120 of these molecules, of up to 25 atoms, were drawn at random and calculated again from other starts, with twice the search. Of 63 main-group ones, 59 kept their ionisation energies and adiabatic affinity within 0.05 eV (about 0.5% of an ionisation energy), and in 1 a value changed by over 0.2 eV or only one search found the ion. Of 57 with a transition metal, 54 kept their ionisation energies and adiabatic affinity within 0.05 eV (about 0.5% of an ionisation energy), and in none a value changed by over 0.2 eV or only one search found the ion.", "check_in_a_second_code": "Psi4 1.11 repeated ωB97M-V's single points for 56 small molecules drawn at random, from its own first guess and with no search for the electronic state. Of 99 adiabatic ionisation energies and affinities, 88 agree within 0.02 eV (about 0.2% of an ionisation energy, or 1% of an affinity), and 9 differ by over 0.1 eV. In 8 of those Psi4's total energies are the higher, as they would be if it stopped in a higher state. The median difference is 0.3 meV. ", "ionisation": {"vertical_ionisation_energy": {"eV": {"ωB97M-V": 8.61, "PBE0-D3(BJ)": 8.41, "r²SCAN-D4": 8.3, "B2GP-PLYP-D3(BJ)": 8.61}, "agreement": "They agree on its sign, and span 0.31 eV (4% of ωB97M-V's).", "of_which_eV": {"spin–orbit": 0.0}}, "adiabatic_ionisation_energy": {"eV": {"ωB97M-V": 7.88, "PBE0-D3(BJ)": 7.69, "r²SCAN-D4": 7.55, "B2GP-PLYP-D3(BJ)": 7.86}, "agreement": "They agree on its sign, and span 0.33 eV (4% of ωB97M-V's).", "of_which_eV": {"zero-point": -0.07, "spin–orbit": 0.0}}, "the_ion's_relaxation_from_the_neutral's_structure_in_ωB97M-V_eV": -0.66, "the_orbital_that_is_emptied_in_ωB97M-V": {"percent_on": {"N 2p": 63, "C 2p": 18, "B 2p": 11, "H 1s": 5}, "rms_radius_Å": 1.7, "without_that_electron_it_is_a": "doublet"}}, "attachment": {"notes": ["At the neutral's structure, BMe2(NiPr2)⁻ isn't bound in these calculations, so no vertical affinity is given.", "No form of BMe2(NiPr2)⁻ was found that holds its electron and lies less than 1 eV above BMe2(NiPr2), in ωB97X-D3(BJ) and without zero-point energy."]}, "breaking": {"a_threshold_is": "The least energy that an electron has to bring, for two parts at rest in their lowest forms. An ion can appear later than that, since no barrier or rate of breaking is calculated, and attachment happens only at the molecule's resonances, which aren't calculated either. A negative threshold means that the step gives out energy. To break a bond into neutrals or an ion pair, an electron usually has to excite the molecule first, which can take several eV more than the energy given. Only the breaks that are listed were calculated, and another, such as one within a ligand or the loss of H2 or HX, may need less.", "breaks": [{"parts": [{"species": "BMe(NiPr2)", "name": "(diisopropylamido)(methyl)boron", "spins": {"BMe(NiPr2)": "doublet", "BMe(NiPr2)⁺": "singlet", "BMe(NiPr2)⁻": "singlet"}, "in_ωB97M-V_eV": {"adiabatic ionisation energy": 5.06, "adiabatic electron affinity": -0.08}}, {"species": "CH3", "name": "methyl radical", "spins": {"CH3": "doublet", "CH3⁺": "singlet", "CH3⁻": "singlet"}, "in_ωB97M-V_eV": {"adiabatic ionisation energy": 9.74, "adiabatic electron affinity": 0.05}}], "thresholds": [{"bond dissociation energy at 0 K": "BMe2(NiPr2) → BMe(NiPr2) + CH3", "eV": {"ωB97M-V": 4.31, "PBE0-D3(BJ)": 4.08, "r²SCAN-D4": 3.84, "B2GP-PLYP-D3(BJ)": 4.12}, "agreement": "They agree on its sign, and span 0.47 eV (11% of ωB97M-V's).", "of_which_eV": {"zero-point": -0.27, "spin–orbit": 0.0}}, {"dissociative ionisation": "e⁻ + BMe2(NiPr2) → BMe(NiPr2)⁺ + CH3 + 2 e⁻", "eV": {"ωB97M-V": 9.37, "PBE0-D3(BJ)": 9.33, "r²SCAN-D4": 9.14, "B2GP-PLYP-D3(BJ)": 9.27}, "agreement": "They agree on its sign, and span 0.23 eV (2% of ωB97M-V's).", "of_which_eV": {"zero-point": -0.26, "spin–orbit": 0.0}, "dissociation_energy_of_BMe2(NiPr2)⁺_into_these_in_ωB97M-V_eV": 1.49}, {"dissociative ionisation": "e⁻ + BMe2(NiPr2) → BMe(NiPr2) + CH3⁺ + 2 e⁻", "eV": {"ωB97M-V": 14.05, "PBE0-D3(BJ)": 14.07, "r²SCAN-D4": 13.99, "B2GP-PLYP-D3(BJ)": 13.9}, "agreement": "They agree on its sign, and span 0.17 eV (1% of ωB97M-V's).", "of_which_eV": {"zero-point": -0.23, "spin–orbit": 0.0}, "dissociation_energy_of_BMe2(NiPr2)⁺_into_these_in_ωB97M-V_eV": 6.16}, {"dissociative attachment": "e⁻ + BMe2(NiPr2) → BMe(NiPr2)⁻ + CH3", "eV": {"ωB97M-V": 4.39, "PBE0-D3(BJ)": 4.32, "r²SCAN-D4": 4.11, "B2GP-PLYP-D3(BJ)": 4.33}, "agreement": "They agree on its sign, and span 0.28 eV (6% of ωB97M-V's).", "of_which_eV": {"zero-point": -0.35, "spin–orbit": 0.0}}, {"dissociative attachment": "e⁻ + BMe2(NiPr2) → BMe(NiPr2) + CH3⁻", "eV": {"ωB97M-V": 4.26, "PBE0-D3(BJ)": 4.15, "r²SCAN-D4": 3.97, "B2GP-PLYP-D3(BJ)": 4.17}, "agreement": "They agree on its sign, and span 0.29 eV (7% of ωB97M-V's).", "of_which_eV": {"zero-point": -0.3, "spin–orbit": 0.0}}, {"ion pair": "e⁻ + BMe2(NiPr2) → BMe(NiPr2)⁺ + CH3⁻ + e⁻", "eV": {"ωB97M-V": 9.32, "PBE0-D3(BJ)": 9.4, "r²SCAN-D4": 9.27, "B2GP-PLYP-D3(BJ)": 9.32}, "agreement": "They agree on its sign, and span 0.13 eV (1% of ωB97M-V's).", "of_which_eV": {"zero-point": -0.29, "spin–orbit": 0.0}}]}, {"parts": [{"species": "BMe2", "name": "dimethylboron", "spins": {"BMe2": "doublet", "BMe2⁺": "singlet", "BMe2⁻": "singlet"}, "in_ωB97M-V_eV": {"adiabatic ionisation energy": 5.87, "adiabatic electron affinity": 0.06}}, {"species": "NiPr2", "name": "diisopropylaminyl radical", "spins": {"NiPr2": "doublet", "NiPr2⁺": "singlet", "NiPr2⁻": "singlet"}, "in_ωB97M-V_eV": {"adiabatic ionisation energy, to NiPr2⁺ (rearranged)": 4.59, "adiabatic electron affinity": 0.74}, "notes": ["NiPr2⁺ has 1 stretched or broken C–H bond (1.97 Å) and 1 new N–H contact at a bonding distance (1.02 Å).", "In the search's def2-SVP, the lowest form with the neutral's bonds is a triplet 3.8 eV higher, which may not be a minimum."]}], "thresholds": [{"bond dissociation energy at 0 K": "BMe2(NiPr2) → BMe2 + NiPr2", "eV": {"ωB97M-V": 5.16, "PBE0-D3(BJ)": 4.9, "r²SCAN-D4": 4.68, "B2GP-PLYP-D3(BJ)": 5.06}, "agreement": "They agree on its sign, and span 0.48 eV (9% of ωB97M-V's).", "of_which_eV": {"zero-point": -0.26, "spin–orbit": 0.0}}, {"dissociative ionisation": "e⁻ + BMe2(NiPr2) → BMe2⁺ + NiPr2 + 2 e⁻", "eV": {"ωB97M-V": 11.03, "PBE0-D3(BJ)": 10.98, "r²SCAN-D4": 10.79, "B2GP-PLYP-D3(BJ)": 11.05}, "agreement": "They agree on its sign, and span 0.26 eV (2% of ωB97M-V's).", "of_which_eV": {"zero-point": -0.26, "spin–orbit": 0.0}, "dissociation_energy_of_BMe2(NiPr2)⁺_into_these_in_ωB97M-V_eV": 3.14}, {"dissociative ionisation": "e⁻ + BMe2(NiPr2) → BMe2 + NiPr2⁺ (rearranged) + 2 e⁻", "eV": {"ωB97M-V": 9.75, "PBE0-D3(BJ)": 9.55, "r²SCAN-D4": 9.42, "B2GP-PLYP-D3(BJ)": 9.65}, "agreement": "They agree on its sign, and span 0.33 eV (3% of ωB97M-V's).", "of_which_eV": {"zero-point": -0.18, "spin–orbit": 0.0}, "dissociation_energy_of_BMe2(NiPr2)⁺_into_these_in_ωB97M-V_eV": 1.87}, {"dissociative attachment": "e⁻ + BMe2(NiPr2) → BMe2⁻ + NiPr2", "eV": {"ωB97M-V": 5.1, "PBE0-D3(BJ)": 5.02, "r²SCAN-D4": 4.83, "B2GP-PLYP-D3(BJ)": 5.1}, "agreement": "They agree on its sign, and span 0.27 eV (5% of ωB97M-V's).", "of_which_eV": {"zero-point": -0.31, "spin–orbit": 0.0}}, {"dissociative attachment": "e⁻ + BMe2(NiPr2) → BMe2 + NiPr2⁻", "eV": {"ωB97M-V": 4.42, "PBE0-D3(BJ)": 4.27, "r²SCAN-D4": 4.02, "B2GP-PLYP-D3(BJ)": 4.32}, "agreement": "They agree on its sign, and span 0.40 eV (9% of ωB97M-V's).", "of_which_eV": {"zero-point": -0.36, "spin–orbit": 0.0}}, {"ion pair": "e⁻ + BMe2(NiPr2) → BMe2⁻ + NiPr2⁺ (rearranged) + e⁻", "eV": {"ωB97M-V": 9.7, "PBE0-D3(BJ)": 9.66, "r²SCAN-D4": 9.57, "B2GP-PLYP-D3(BJ)": 9.69}, "agreement": "They agree on its sign, and span 0.13 eV (1% of ωB97M-V's).", "of_which_eV": {"zero-point": -0.22, "spin–orbit": 0.0}}]}], "notes": ["In ωB97M-V the lowest dissociative ionisation here is e⁻ + BMe2(NiPr2) → BMe(NiPr2)⁺ + CH3 + 2 e⁻, at 9.37 eV. It's the lowest in the other methods too.", "In ωB97M-V the lowest dissociative attachment here is e⁻ + BMe2(NiPr2) → BMe(NiPr2) + CH3⁻, at 4.26 eV. It's the lowest in the other methods too."]}, "structures": [{"species": "BMe2(NiPr2)", "spin": "singlet", "in_ωB97X-D3(BJ)": {"parts": [{"part": "B", "count": 1, "Hirshfeld_charge_e": 0.16}, {"part": "Me", "count": 2, "distances_Å": {"B–C": 1.599}, "Hirshfeld_charge_e": -0.09}, {"part": "NiPr2", "count": 1, "distances_Å": {"B–N": 1.41}, "Hirshfeld_charge_e": 0.02}], "angles_degrees": {"C–B–C": [115], "C–B–N": [120, 125]}, "zero_point_energy_eV": 7.529, "atoms_Å": "B 0.000 0.000 0.000; C 1.251 -0.664 -0.743; H 1.376 -1.728 -0.481; H 2.202 -0.166 -0.487; H 1.145 -0.612 -1.838; C -1.120 0.586 -0.965; H -1.468 -0.224 -1.632; H -0.652 1.329 -1.635; H -2.006 1.052 -0.520; C -2.476 -0.126 2.017; C -1.155 0.625 2.199; C -1.282 2.138 1.998; N -0.054 0.038 1.409; C 1.035 -0.531 2.224; C 0.563 -1.714 3.077; C 1.751 0.534 3.060; H -2.864 -0.040 0.993; H -2.340 -1.196 2.236; H -3.241 0.271 2.704; H -0.879 0.488 3.255; H -0.321 2.632 2.206; H -1.579 2.397 0.973; H -2.037 2.553 2.686; H 1.773 -0.927 1.517; H 0.091 -2.481 2.444; H -0.163 -1.409 3.847; H 1.419 -2.174 3.597; H 1.095 0.972 3.829; H 2.115 1.350 2.415; H 2.616 0.094 3.580"}}, {"species": "BMe2(NiPr2)⁺", "spin": "doublet", "⟨S²⟩_in_ωB97M-V": 0.75, "starts_relaxed": {"by the learned potential": 30, "by DFT": 3}, "in_ωB97X-D3(BJ)": {"parts": [{"part": "B", "count": 1, "Hirshfeld_charge_e": 0.24, "Hirshfeld_spin": 0.03}, {"part": "Me", "count": 2, "distances_Å": {"B–C": 1.56}, "Hirshfeld_charge_e": 0.03, "Hirshfeld_spin": 0.04}, {"part": "NiPr2", "count": 1, "distances_Å": {"B–N": 1.506}, "Hirshfeld_charge_e": 0.69, "Hirshfeld_spin": 0.89}], "angles_degrees": {"C–B–C": [124], "C–B–N": [118]}, "zero_point_energy_eV": 7.459, "atoms_Å": "B 0.000 0.000 0.000; C 1.311 0.100 0.838; H 2.151 -0.138 0.158; H 1.382 -0.571 1.704; H 1.482 1.139 1.161; C -0.496 1.100 -0.988; H -0.977 1.889 -0.377; H 0.357 1.590 -1.482; H -1.224 0.775 -1.743; C -1.840 -0.286 2.194; C -2.028 -1.232 1.011; C -3.247 -0.863 0.145; N -0.842 -1.239 0.154; C -0.487 -2.472 -0.550; C 0.403 -3.319 0.378; C 0.183 -2.164 -1.887; H -2.744 -0.306 2.820; H -1.698 0.755 1.861; H -0.985 -0.581 2.819; H -2.154 -2.267 1.367; H -4.154 -0.981 0.755; H -3.338 -1.520 -0.733; H -3.190 0.181 -0.194; H -1.433 -3.013 -0.714; H 1.382 -2.843 0.529; H -0.069 -3.486 1.356; H 0.565 -4.299 -0.096; H 0.435 -3.107 -2.391; H 1.125 -1.608 -1.748; H -0.477 -1.587 -2.550"}}], "run_times": ["ωB97X-D3(BJ) relaxations of a neutral species, with its vibrations, and its single points in four functionals and with spin–orbit coupling, and its ions at that structure, its Hartree–Fock orbitals and its dipole in small fields, in PySCF (30 atoms): 883 s on 16 vCPUs (AMD EPYC).", "search over the ions' shapes, conformers and spins, with the learned potential OrbMol-v2, 5 runs (4 to 30 atoms): 24 to 314 s each on 4 vCPUs (AMD EPYC).", "ωB97X-D3(BJ) relaxations of a cation, with its vibrations, and its single points in four functionals and with spin–orbit coupling, in PySCF (30 atoms): 1,543 s on 16 vCPUs (AMD EPYC).", "ωB97X-D3(BJ) relaxations of an anion, in PySCF (30 atoms): 223 s on 16 vCPUs (AMD EPYC).", "search over shapes, conformers and spins, with the learned potential OrbMol-v2 (26 atoms): 108 s on 4 vCPUs (AMD EPYC).", "ωB97X-D3(BJ) relaxations of a neutral species, with its vibrations, and its single points in four functionals and with spin–orbit coupling, and its ions at that structure, its Hartree–Fock orbitals and its dipole in small fields, in PySCF, 2 runs (21 to 26 atoms): 1,342 to 1,668 s each on 8 vCPUs (AMD EPYC).", "ωB97X-D3(BJ) relaxations of a cation, with its vibrations, and its single points in four functionals and with spin–orbit coupling, in PySCF, 2 runs (21 to 26 atoms): 975 to 1,009 s each on 8 vCPUs (Intel Xeon).", "ωB97X-D3(BJ) relaxations of an anion, with its vibrations, and its single points in four functionals and with spin–orbit coupling, in PySCF, 2 runs (21 to 26 atoms): 511 to 1,684 s each on 8 vCPUs (AMD EPYC, Intel Xeon).", "ωB97X-D3(BJ) relaxations of a neutral species, with its vibrations, and its single points in four functionals and with spin–orbit coupling, and its ions at that structure, its Hartree–Fock orbitals and its dipole in small fields, in PySCF, 2 runs (4 to 9 atoms): 35 to 290 s each on 4 vCPUs (AMD EPYC).", "ωB97X-D3(BJ) relaxations of a cation, with its vibrations, and its single points in four functionals and with spin–orbit coupling, in PySCF, 2 runs (4 to 9 atoms): 17 to 160 s each on 4 vCPUs (AMD EPYC).", "ωB97X-D3(BJ) relaxations of an anion, with its vibrations, and its single points in four functionals and with spin–orbit coupling, in PySCF, 2 runs (4 to 9 atoms): 29 to 258 s each on 4 vCPUs (AMD EPYC)."]}